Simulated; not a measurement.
{"formula": "CuAg5", "space_group": "C2/m", "property": "electric field gradients and quadrupole couplings", "method": {"name": "r²SCAN", "program": "dft", "known_error": "In our tests on 74 crystals, 83 quadrupole couplings of various elements lay typically 10% from the measured ones, and within 25% four times in five, though small ones can be far off."}, "notes": ["The gradients are for atoms at rest. Vzz is the tensor's principal value of largest size. A coupling is the size of eQVzz/h, for the isotope's tabulated quadrupole moment Q (Stone, IAEA, INDC(NDS)-0833, 2021). A site's number counts its element's sites in the structure's order."], "caution": "Some of these results are doubtful; see the notes after them.", "values": {"sites": {"Cu": {"Vzz_1e21_V_per_m2": -0.39, "asymmetry": 0.55, "Vzz_axis": "at 39° to its shortest bond (to Ag)", "isotope": "63Cu", "quadrupole_coupling_size_MHz": 2.05, "highest_NQR_line_MHz": 1.08}, "Ag1": {"Vzz_1e21_V_per_m2": -0.65, "asymmetry": 0.1}, "Ag2": {"Vzz_1e21_V_per_m2": 0.59, "asymmetry": 0.92}, "Ag3": {"Vzz_1e21_V_per_m2": 0.54, "asymmetry": 0.06}}}, "structure": {"cell": {"a": 9.508, "b": 2.871, "c": 7.891, "beta": 114.25}, "sites": [["Cu", "2a", 0, 0, 0], ["Ag", "2c", 0, 0, 0.5], ["Ag", "4i", 0.3327, 0, 0.6794], ["Ag", "4i", 0.3423, 0, 0.1584]], "relaxed_in": "r²SCAN", "starting_structure": "a calculated one from the Open Quantum Materials Database"}, "ground_state": {"method": "r²SCAN", "program": "dft", "energy_above_hull_meV_per_atom": 56, "magnetic_order": "none"}, "notes_on_the_results": {"notes": ["At Cu, a coarser mesh of k-points changes the gradient by 19%.", "By Löwdin's projections, Cu's d orbitals hold 9.85 electrons, and dxy + dx²−y² − (dxz + dyz)/2 − dz² is 0.00, with z along the axis of Vzz. These counts move charge from anions to cations, so they compare only between sites with like neighbours, and to about 0.03 electron. A positive imbalance makes Vzz more positive, but uneven p orbitals, which aren't counted, often outweigh it.", "At Ag1, Ag2 and Ag3, a coarser mesh of k-points may change the gradient by up to a quarter, or by 0.04 × 10²¹ V/m² where it is small.", "Where the asymmetry is near 1, Vzz's sign and axis say little.", "The remaining notes are on the crystal's structure and ground state.", "Another structure of this formula, one from OQMD in space group P4/mmm, lies 12 meV per atom below the crystal."]}, "run_times": {"this_property": ["r²SCAN single point with electric field gradients, 2 runs (6 atoms): 50 s (2,100 k-points) and 55 s (4,500 k-points) on 16 vCPUs (Intel Xeon).", "r²SCAN single point (6 atoms, 972 k-points): 94 s on 4 vCPUs (Intel Xeon).", "Together these used 34 vCPU-minutes."]}}